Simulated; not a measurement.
{"formula": "RbLuO2", "space_group": "P6_3/mmc", "property": "electric field gradients and quadrupole couplings", "method": {"name": "r²SCAN", "program": "dft", "known_error": "In our tests on 74 crystals, 83 quadrupole couplings of various elements lay typically 10% from the measured ones, and within 25% four times in five, though small ones can be far off."}, "notes": ["The gradients are for atoms at rest. Vzz is the tensor's principal value of largest size. A coupling is the size of eQVzz/h, for the isotope's tabulated quadrupole moment Q (Stone, IAEA, INDC(NDS)-0833, 2021).", "Spin–orbit coupling is left out, which can move the gradients at and beside Lu. In our tests it moved some heavy elements' by next to nothing, and Bi's in Bi₂Se₃ by over half.", "The remaining notes are on the crystal's structure and ground state.", "The gap in r²SCAN is typically 20 to 30% too narrow, by our tests."], "structure": {"cell": {"a": 3.399, "c": 12.961}, "sites": [["Rb", "2c", "1/3", "2/3", 0.25], ["Lu", "2a", 0, 0, 0], ["O", "4f", "1/3", "2/3", 0.5871]], "relaxed_in": "r²SCAN", "starting_structure": "a calculated one from the Alexandria database"}, "values": {"sites": {"Rb": {"Vzz_1e21_V_per_m2": -14.4, "asymmetry": 0.0, "Vzz_axis": "along c", "isotope": "87Rb", "quadrupole_coupling_size_MHz": 46.6, "highest_NQR_line_MHz": 23.3}, "Lu": {"Vzz_1e21_V_per_m2": 19.1, "asymmetry": 0.0, "isotope": "175Lu", "quadrupole_coupling_size_MHz": 1609, "highest_NQR_line_MHz": 345}, "O": {"Vzz_1e21_V_per_m2": -0.2, "asymmetry": 0.0, "isotope": "17O", "quadrupole_coupling_size_MHz": 0.125, "highest_NQR_line_MHz": 0.037}}}, "ground_state": {"method": "r²SCAN", "program": "dft", "energy_above_hull_meV_per_atom": 0, "magnetic_order": "none"}, "run_times": {"this_property": ["r²SCAN single point with electric field gradients (8 atoms, 363 k-points): 13 s on 4 vCPUs (Intel Xeon)."]}}